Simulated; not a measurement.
{"material": "amorphous SiO₂/largely crystalline HfO₂ with an oxide layer of 75% B and 25% Sn", "family": "dipole layers between amorphous silica and largely crystalline hafnia", "design": {"dopant": "Sn", "codopant": "B", "share": 75}, "added_cations_1e14_per_cm2": {"B": 5.44, "Sn": 1.81}, "method": "Learned potentials made this structure. NEP89 quenched the two films, and PET-MAD relaxed them, and then, with every mass set to 25 u, melted the middle of the stack at 5000 K, held it at 3200 K for 4.5 ps, cooled it to 1400 K in 9 ps and then to 100 K, and relaxed it. r²SCAN at 500 eV (PAW, Γ point, dipole correction) then relaxed it for up to 12 steps, towards 0.12 eV/Å. Atoms tagged 0 stayed where the potentials put them, and those tagged 2 moved as one body. The undoped stacks' and crystalline oxides' values were calculated beforehand in the DFT code, with the same PAW files. A threshold shift is the vacuum step of a blank, which is the same stack with a layer of HfO₂, less this stack's.", "check_against_measurements": "This method missed its check: for six elements, differences between mean shifts were 0.32 V off, where 0.25 was allowed and predicting no change gives 0.44. That supports a large change's direction, and not its size. The other quantities are unchecked. No measured shift was compared for B. No measured shift was compared for Sn.", "limits": "There is no silicon channel, gate metal or fixed charge, and the layer was put at the interface by hand. The potentials have no explicit long-range electrostatics. PET-MAD's energies favour large dipoles more than r²SCAN's do, so it probably exaggerates differences between layers. The slab's free faces can set its gap. The melt's height is fixed by an assumed volume for each oxide, which the added thickness mostly repeats.", "note": "This is one small glass. Its step scatters from glass to glass by 0.6 to 1.2 V, depending on the layer, so only the mean of many is a prediction. A state's shares are as the DFT code divides it among the atoms, and another division would give other shares.", "zero_of_the_shifts": "The blank only adds HfO₂ to HfO₂, which should shift nothing, yet its vacuum step lies 0.26 ± 0.05 V from that of the stack with no layer, for an unknown cause. So the zero of these shifts is unsure by about that much, and those from the blank were mostly more negative than the measured ones. This layer's mean shift is negative from the blank and positive from the stack with no layer, so the calculation doesn't show which way it moves a threshold.", "threshold_shift_of_all_cells_V": {"mean": -0.013, "standard_error": 0.08, "cells": 111, "mean_from_the_stack_with_no_layer": 0.24}, "r2SCAN": {"vacuum_step_hafnia_less_silica_eV": -1.658, "slab_gap_eV": 3.957, "highest_filled_state_shares": {"O": 0.94, "Si": 0.0, "Hf": 0.05, "B": 0.01, "Sn": 0.01}, "lowest_empty_state_shares": {"O": 0.49, "Si": 0.02, "Hf": 0.24, "B": 0.02, "Sn": 0.23}, "threshold_shift_V": 0.659, "largest_force_left_eV_per_angstrom": 0.086, "dopants": {"B": {"effective_coordination_number": 2.96, "oxygen_bond_angstrom": 1.37, "share_of_its_oxygens_on_Si": 0.14, "share_of_its_oxygens_on_Hf": 0.43}, "Sn": {"effective_coordination_number": 4.91, "oxygen_bond_angstrom": 2.02, "share_of_its_oxygens_on_Si": 0.2, "share_of_its_oxygens_on_Hf": 0.5}}, "Si_O_Si_bridges": 46, "oxygens_on_one_Si": 4, "O_O_bonds": 0}, "structure_from_the_learned_potentials": {"cell_angstrom": [10.5, 10.5, 29.0], "elements": "O O Si Si Si Si O Si O O O Si O O O O O O O O Si Si Si Si O O O O O O O Si O O O O O O Si O Si O O O Si Si Si Si O O Si Si Si O O O Si O O O O O O Si Si Si O O O O O O Hf O O O Hf O Hf O O Hf Hf O Hf O O O O Hf O Hf Hf O O O O O O O O O O O O O O O O Hf O O Hf Hf O Hf O O O O Hf Hf Hf O Hf Hf Hf Hf O O O O O O Hf O O O O Hf Hf O O Hf B B B O O O O O Sn O O O Sn O B B O B O O O", "tags": "010000111110011101010010010000100010011011011011111011111011000100110000112111222221222122211122112221212111111212222112121212211211222112112121111111111111111111111", "positions_angstrom": [[1.488, 1.186, 7.11], [3.73, 1.34, 10.292], [5.208, 3.607, 6.454], [2.001, 6.512, 8.675], [0.108, 1.765, 7.804], [2.524, 10.424, 6.884], [0.1, 3.581, 11.279], [7.912, 0.81, 12.163], [3.048, 3.649, 11.032], [4.681, 0.103, 12.874], [6.826, 2.026, 12.104], [10.142, 4.735, 8.104], [2.964, 9.984, 8.403], [9.759, 8.682, 10.397], [4.816, 9.561, 10.334], [7.726, 0.19, 13.644], [0.076, 7.246, 5.31], [8.82, 8.054, 12.723], [6.92, 10.474, 6.322], [5.945, 8.417, 12.544], [5.449, 0.636, 6.656], [6.545, 5.991, 6.596], [4.05, 4.817, 11.511], [3.738, 6.014, 6.319], [5.057, 3.62, 8.07], [6.533, 3.671, 10.026], [7.717, 6.801, 5.84], [5.443, 2.107, 5.977], [2.614, 6.814, 5.486], [1.752, 9.341, 5.952], [2.25, 7.134, 10.121], [5.653, 4.68, 9.134], [9.348, 0.839, 7.295], [1.266, 7.563, 7.679], [7.407, 7.664, 10.618], [9.539, 5.99, 7.284], [3.376, 6.123, 7.904], [3.166, 5.937, 12.283], [9.421, 4.622, 10.924], [9.103, 8.836, 6.425], [4.725, 9.312, 11.948], [0.108, 1.67, 9.426], [10.342, 3.314, 7.324], [9.417, 1.324, 11.866], [6.714, 3.564, 11.619], [9.23, 7.217, 6.24], [3.011, 2.107, 11.55], [7.298, 7.611, 12.272], [4.666, 5.463, 10.148], [9.123, 4.463, 9.337], [0.139, 1.982, 11.03], [4.172, 0.146, 9.281], [2.433, 7.293, 11.727], [8.163, 4.232, 11.856], [9.862, 6.126, 11.211], [3.357, 8.505, 12.166], [10.013, 7.665, 11.672], [7.96, 9.428, 8.52], [1.529, 1.451, 11.624], [7.618, 10.238, 10.99], [6.523, 4.466, 6.028], [3.907, 4.44, 5.891], [3.986, 0.092, 6.136], [8.179, 9.022, 10.061], [1.427, 7.761, 6.062], [8.323, 10.082, 7.093], [3.492, 2.34, 13.089], [5.384, 4.241, 12.301], [5.176, 6.732, 6.129], [1.083, 5.178, 8.715], [6.45, 5.825, 8.246], [5.37, 0.556, 8.276], [7.526, 1.389, 19.499], [6.678, 8.024, 17.156], [7.505, 4.252, 21.867], [2.947, 1.392, 15.926], [6.43, 3.962, 16.951], [0.454, 0.47, 17.833], [7.506, 8.033, 23.246], [0.51, 6.786, 21.665], [4.005, 4.258, 21.877], [5.756, 5.369, 22.151], [4.004, 8.036, 23.252], [9.341, 5.506, 20.008], [5.756, 0.125, 22.159], [0.505, 4.257, 21.877], [9.255, 1.487, 23.639], [1.53, 9.177, 15.651], [2.254, 1.492, 23.646], [4.005, 2.788, 23.27], [5.756, 1.489, 23.637], [0.485, 6.904, 19.523], [7.427, 6.753, 19.529], [5.978, 0.316, 15.325], [2.256, 9.184, 23.683], [2.255, 3.937, 23.69], [7.588, 4.423, 14.694], [2.147, 5.686, 19.981], [9.252, 3.932, 23.688], [0.508, 9.511, 21.867], [3.998, 1.539, 21.684], [6.263, 8.305, 19.73], [2.254, 6.742, 23.63], [8.549, 3.437, 16.554], [7.504, 1.534, 21.681], [0.442, 6.106, 14.891], [1.773, 4.204, 15.558], [5.761, 5.447, 20.046], [7.552, 5.282, 18.044], [3.993, 5.453, 19.172], [9.008, 2.773, 19.473], [3.993, 6.787, 21.666], [9.479, 9.469, 18.145], [0.507, 8.034, 23.251], [5.757, 9.18, 23.678], [2.255, 0.13, 22.164], [7.505, 9.507, 21.86], [4.638, 4.874, 17.273], [7.207, 8.812, 14.934], [4.004, 9.512, 21.867], [2.282, 10.269, 17.01], [0.505, 2.787, 23.271], [4.028, 1.616, 19.58], [9.256, 6.737, 23.618], [0.388, 1.686, 19.48], [9.255, 5.368, 22.15], [2.255, 5.374, 22.155], [5.631, 9.348, 18.238], [5.736, 0.487, 20.043], [5.758, 3.934, 23.689], [3.422, 3.312, 18.712], [2.225, 0.844, 19.987], [5.754, 6.74, 23.617], [0.507, 1.539, 21.684], [7.505, 2.785, 23.267], [4.078, 0.332, 18.123], [9.336, 0.307, 19.988], [9.254, 9.178, 23.676], [9.119, 7.966, 19.433], [9.517, 4.334, 18.264], [9.257, 0.124, 22.16], [0.723, 3.243, 18.305], [7.504, 6.781, 21.663], [3.193, 3.401, 16.61], [6.942, 10.124, 14.627], [3.512, 7.596, 17.359], [0.627, 4.784, 15.076], [0.983, 7.72, 12.318], [0.096, 5.986, 17.755], [9.5, 8.379, 16.555], [7.127, 6.209, 13.095], [7.084, 6.503, 15.48], [0.757, 7.447, 16.297], [4.954, 3.006, 15.627], [2.584, 6.732, 16.9], [4.191, 7.328, 18.53], [4.502, 1.338, 14.431], [7.544, 10.4, 18.108], [8.779, 3.944, 15.289], [7.008, 7.841, 15.861], [1.03, 8.509, 18.439], [7.296, 5.777, 14.352], [3.875, 8.822, 16.864], [10.011, 3.981, 14.761], [6.31, 2.625, 18.386]]}, "structure_after_r2SCAN": {"cell_angstrom": [10.5, 10.5, 29.0], "elements": "O O Si Si Si Si O Si O O O Si O O O O O O O O Si Si Si Si O O O O O O O Si O O O O O O Si O Si O O O Si Si Si Si O O Si Si Si O O O Si O O O O O O Si Si Si O O O O O O Hf O O O Hf O Hf O O Hf Hf O Hf O O O O Hf O Hf Hf O O O O O O O O O O O O O O O O Hf O O Hf Hf O Hf O O O O Hf Hf Hf O Hf Hf Hf Hf O O O O O O Hf O O O O Hf Hf O O Hf B B B O O O O O Sn O O O Sn O B B O B O O O", "tags": "010000111110011101010010010000100010011011011011111011111011000100110000112111222221222122211122112221212111111212222112121212211211222112112121111111111111111111111", "positions_angstrom": [[1.488, 1.186, 7.11], [3.751, 1.354, 10.272], [5.208, 3.607, 6.454], [2.001, 6.512, 8.675], [0.108, 1.765, 7.804], [2.524, 10.424, 6.884], [0.143, 3.588, 11.249], [7.947, 0.802, 12.153], [3.059, 3.67, 11.059], [4.909, 0.04, 12.868], [6.84, 2.002, 12.111], [10.142, 4.735, 8.104], [2.964, 9.984, 8.403], [9.807, 8.682, 10.366], [4.825, 9.552, 10.309], [7.811, 0.182, 13.64], [0.076, 7.246, 5.31], [8.823, 8.057, 12.66], [6.92, 10.474, 6.322], [5.927, 8.278, 12.439], [5.449, 0.636, 6.656], [6.545, 5.991, 6.596], [4.075, 4.831, 11.521], [3.738, 6.014, 6.319], [5.057, 3.62, 8.07], [6.52, 3.647, 10.017], [7.717, 6.801, 5.84], [5.443, 2.107, 5.977], [2.614, 6.814, 5.486], [1.752, 9.341, 5.952], [2.266, 7.136, 10.118], [5.653, 4.68, 9.134], [9.348, 0.839, 7.295], [1.266, 7.563, 7.679], [7.46, 7.651, 10.52], [9.539, 5.99, 7.284], [3.376, 6.123, 7.904], [3.209, 5.977, 12.286], [9.449, 4.612, 10.906], [9.103, 8.836, 6.425], [4.765, 9.278, 11.913], [0.104, 1.663, 9.421], [10.342, 3.314, 7.324], [9.438, 1.338, 11.855], [6.724, 3.535, 11.603], [9.23, 7.217, 6.24], [3.025, 2.111, 11.522], [7.328, 7.585, 12.156], [4.69, 5.474, 10.159], [9.117, 4.47, 9.329], [0.16, 1.987, 11.015], [4.172, 0.146, 9.281], [2.462, 7.322, 11.717], [8.197, 4.16, 11.807], [9.881, 6.117, 11.213], [3.35, 8.565, 12.157], [10.044, 7.663, 11.64], [7.96, 9.428, 8.52], [1.548, 1.451, 11.597], [7.652, 10.213, 10.997], [6.523, 4.466, 6.028], [3.907, 4.44, 5.891], [3.986, 0.092, 6.136], [8.228, 9.027, 10.036], [1.427, 7.761, 6.062], [8.323, 10.082, 7.093], [3.56, 2.232, 13.034], [5.406, 4.229, 12.302], [5.176, 6.732, 6.129], [1.083, 5.178, 8.715], [6.45, 5.825, 8.246], [5.37, 0.556, 8.276], [7.742, 1.538, 19.071], [7.064, 7.93, 17.043], [7.717, 4.455, 21.421], [3.094, 1.485, 15.801], [6.594, 4.074, 16.588], [0.586, 0.63, 17.394], [7.718, 8.236, 22.8], [0.722, 6.989, 21.218], [4.217, 4.46, 21.43], [5.968, 5.571, 21.704], [4.216, 8.238, 22.805], [9.578, 5.693, 19.576], [5.968, 0.327, 21.712], [0.718, 4.459, 21.43], [9.467, 1.69, 23.192], [1.738, 9.266, 15.291], [2.466, 1.694, 23.2], [4.217, 2.99, 22.824], [5.968, 1.692, 23.19], [0.701, 7.1, 19.094], [7.605, 6.964, 19.034], [6.094, 0.265, 15.344], [2.468, 9.387, 23.236], [2.467, 4.139, 23.243], [7.699, 4.355, 14.45], [2.354, 5.883, 19.539], [9.464, 4.135, 23.242], [0.72, 9.713, 21.42], [4.21, 1.741, 21.237], [6.404, 8.491, 19.384], [2.466, 6.944, 23.183], [8.735, 3.418, 16.27], [7.716, 1.737, 21.235], [0.508, 6.116, 14.495], [1.926, 4.267, 15.115], [5.977, 5.643, 19.602], [7.773, 5.337, 17.684], [4.204, 5.606, 18.766], [9.226, 2.934, 19.078], [4.205, 6.989, 21.219], [9.649, 9.633, 17.692], [0.719, 8.237, 22.804], [5.97, 9.383, 23.232], [2.468, 0.333, 21.717], [7.718, 9.71, 21.413], [4.817, 4.995, 16.876], [7.22, 8.736, 14.8], [4.216, 9.714, 21.42], [2.404, 10.246, 16.784], [0.717, 2.99, 22.824], [4.269, 1.736, 19.145], [9.469, 6.94, 23.172], [0.597, 1.844, 19.038], [9.467, 5.57, 21.704], [2.467, 5.577, 21.708], [5.834, 9.457, 17.834], [5.974, 0.637, 19.616], [5.97, 4.136, 23.242], [3.612, 3.442, 18.341], [2.42, 1.013, 19.544], [5.966, 6.942, 23.17], [0.719, 1.742, 21.237], [7.717, 2.988, 22.82], [4.207, 0.253, 17.872], [9.542, 0.466, 19.548], [9.466, 9.38, 23.23], [9.343, 8.145, 18.999], [9.723, 4.494, 17.888], [9.469, 0.327, 21.713], [0.951, 3.397, 17.86], [7.716, 6.983, 21.216], [3.31, 3.527, 16.273], [7.021, 10.082, 14.589], [3.765, 7.698, 16.845], [0.751, 4.797, 14.676], [1.005, 7.746, 12.298], [0.311, 6.157, 17.337], [9.738, 8.487, 16.138], [7.201, 6.149, 12.903], [7.192, 6.41, 15.286], [0.953, 7.508, 15.81], [5.116, 3.038, 15.352], [2.79, 6.847, 16.439], [4.439, 7.442, 18.034], [4.636, 1.294, 14.366], [7.75, 10.519, 17.677], [8.936, 3.889, 15.003], [7.198, 7.738, 15.705], [1.316, 8.729, 18.063], [7.395, 5.705, 14.136], [4.157, 8.901, 16.336], [10.138, 3.965, 14.417], [6.422, 2.729, 18.036]]}, "run_times": ["melt and quench of 2 cells with the learned potential PET-MAD, 64 runs (165 atoms): 3,891 to 7,274 s each on 4 vCPUs (AMD EPYC).", "r²SCAN relaxation, 127 runs (165 atoms): 132 to 909 s each on 16 vCPUs (AMD EPYC, Intel Xeon).", "HSE06 single point, 4 runs (165 atoms): 714 to 772 s each on 16 vCPUs (Intel Xeon)."]}